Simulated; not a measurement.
{"formula": "CuMn2InSe4", "space_group": "I-42m", "property": "lattice thermal conductivity", "of": {"temperature_K": 300}, "method": {"name": "the phonons' Boltzmann equation with three-phonon, four-phonon and isotope scattering but none by spins, and wave-like tunnelling between branches, on forces from r²SCAN+rVV10", "program": "The DFT code, phono3py 4.13 and FourPhonon 1.3, with our own scripts for the force constants", "known_error": "In our test of r²SCAN near 300 K on 44 crystals that are bonded in three dimensions, it lay typically 13% above single crystals' measured values and 50% above polycrystals', and one in ten was off by a factor of 2. None of those was a metal or a magnet, or held hydrogen."}, "notes": ["The crystal is taken as perfectly ordered, and any mixing of its elements on one kind of site, as in a solid solution, would usually lower the conductivity, and greatly if their masses differ widely.", "The conductivity is a mean over directions, for the perfect lattice as it is at 0 K, whether or not that survives to this temperature.", "The force constants were fitted to the forces in 140 randomly displaced supercells, with Born charges found by perturbation theory with PBEsol+U, on the crystal as relaxed in that, with a U of 3.9 eV on Mn.", "The forces are those of the antiferromagnetic state that was calculated, at 0 K. Heat that the spins carry is left out, and so is their scattering of phonons. That scattering would lower the lattice's part, above all where the spins are disordered. In our test at 300 K, MnF₂, MnO and MnTe, and NiO and Fe₂O₃ with a U, came out at 0.7 to 1.4 times their measured conductivities, but Cr₂O₃ at 3.4 times.", "The strongest bonds set the cubic forces' share, which says little of a loosely held atom.", "The carriers' medians are weighted by the heat that each mode carries, and that of the free path needn't be the product of the other two. These medians follow whichever modes still carry the heat, so more scattering can raise them.", "Branches are counted from the lowest at each wavevector.", "The phonons' mesh has 1,210 wavevectors, and a listed mode's share of the heat is that of all its equivalent wavevectors together. The modes nearest Γ also stand for the longer waves that the mesh misses, so their shares, and those of the lowest frequencies, depend on the mesh. The four-phonon rates are sampled at random, so the lifetime and share of a mode that is scattered mostly that way can be far off.", "Tunnelling between branches is in the conductivity, and is left out of the shares of the heat and of the medians.", "The heat capacity and the diffusivity too are the vibrations' alone.", "Wavevectors q are in the reciprocal axes of the conventional cell.", "The remaining notes are on the crystal's structure and ground state.", "Without a U, the gap in r²SCAN+rVV10 of a compound with moments on an open d shell can be several times too narrow.", "r²SCAN+rVV10 can choose the wrong magnetic order, or give one to a crystal that really has none."], "caution": "Some of these results are doubtful; see the notes after them.", "structure": {"cell": {"a": 5.783, "c": 11.627}, "sites": [["Cu", "2a", 0, 0, 0], ["Mn", "4d", 0, 0.5, 0.25], ["In", "2b", 0, 0, 0.5], ["Se", "8i", 0.2359, 0.2359, 0.1246]], "relaxed_in": "r²SCAN+rVV10", "starting_structure": "a calculated one from the Alexandria database"}, "values": {"conductivity_W_per_m_K": 5.3, "conductivity_by_axis_W_per_m_K": {"a": 5.3, "b": 5.3, "c": 5.3}, "isotopically_pure_conductivity_W_per_m_K": 5.3, "conductivity_in_100_nm_grains_W_per_m_K": 2.7, "conductivity_by_axis_within_one_100_nm_grain_W_per_m_K": {"a": 2.7, "b": 2.7, "c": 2.6}, "frequency_below_which_heat_is_carried_in_100_nm_grains_cm-1": {"50%": 40, "90%": 92}, "percent_of_heat_by_the_lowest_three_branches_in_100_nm_grains": 68, "lattice_thermal_diffusivity_mm2_per_s": 3.2, "isochoric_heat_capacity_MJ_per_m3_K": 1.62, "heat_carriers": {"median_free_path_nm": 100, "median_speed_km_per_s": 1.9, "median_lifetime_ps": 49, "percent_of_heat_capacity_that_carries_half_the_heat": 0.72}, "frequency_below_which_heat_is_carried_cm-1": {"50%": 30, "90%": 70}, "percent_of_heat_by_frequency_cm-1": {"0 to 20": 28, "20 to 30": 21, "30 to 40": 20, "40 to 50": 12, "50 to 60": 6, "60 to 70": 4, "70 to 80": 2, "80 to 90": 2, "90 to 100": 1, "over 100": 4}, "percent_of_heat_by_branch": {"1": 30, "2": 30, "3": 22, "4": 1, "5": 1, "6": 2, "7 to 24": 12}, "modes_that_carry_the_most_heat": [{"branch": 3, "at": "q = (1/11, 0, 0)", "equivalent_wavevectors": 4, "frequency_cm-1": 20, "speed_km_per_s": 3.7, "lifetime_ps": 140, "percent_of_heat": 4.6}, {"branch": 3, "at": "q = (1/11, 0, 1/5)", "equivalent_wavevectors": 8, "frequency_cm-1": 31, "speed_km_per_s": 3.9, "lifetime_ps": 62, "percent_of_heat": 4.2}, {"branch": 2, "at": "q = (1/11, 0, 0)", "equivalent_wavevectors": 4, "frequency_cm-1": 11, "speed_km_per_s": 2.1, "lifetime_ps": 370, "percent_of_heat": 3.9}, {"branch": 1, "at": "q = (1/11, 0, 0)", "equivalent_wavevectors": 4, "frequency_cm-1": 11, "speed_km_per_s": 2.0, "lifetime_ps": 360, "percent_of_heat": 3.5}, {"branch": 2, "at": "q = (1/11, 0, 1/5)", "equivalent_wavevectors": 8, "frequency_cm-1": 18, "speed_km_per_s": 2.2, "lifetime_ps": 140, "percent_of_heat": 3.0}, {"branch": 3, "at": "q = (0, 0, 1/5)", "equivalent_wavevectors": 2, "frequency_cm-1": 22, "speed_km_per_s": 3.8, "lifetime_ps": 120, "percent_of_heat": 2.4}, {"branch": 3, "at": "q = (1/11, 1/11, 0)", "equivalent_wavevectors": 4, "frequency_cm-1": 30, "speed_km_per_s": 3.9, "lifetime_ps": 70, "percent_of_heat": 2.2}, {"branch": 1, "at": "q = (1/11, 0, 1/5)", "equivalent_wavevectors": 8, "frequency_cm-1": 11, "speed_km_per_s": 1.5, "lifetime_ps": 210, "percent_of_heat": 2.0}], "heat_capacity_weighted_anharmonic_linewidth_percent_of_frequency": 2.1, "cubic_forces_at_classical_thermal_displacements_percent_of_harmonic": 23, "four_phonon_percent_of_heat_carrying_phonons_scattering": 21, "tunnelling_percent_of_conductivity": 2}, "ground_state": {"method": "r²SCAN+rVV10", "program": "dft", "energy_above_hull_meV_per_atom": 17, "magnetic_order": "antiferromagnetic"}, "notes_on_the_results": {"notes": ["Those differ slightly, which adds to the error of any difference between the runs, and can by itself fail a check.", "The conductivity would be 29% higher without four-phonon scattering, and unchanged in the relaxation-time approximation.", "Our own correction for the longest sound waves, which phono3py's mesh samples poorly, gives 14% of the conductivity.", "The grains' walls are taken to scatter every phonon. The conductivity in grains includes 0.13 W/(m K) of tunnelling, which was calculated again with the walls' scattering added to the modes' widths. The values by axis within one grain include tunnelling.", "By the fitted force constants, the lowest optical mode at Γ is 56 cm⁻¹, moving the atoms mostly perpendicular to c, with 44% of its kinetic energy on Se, 25% on Mn and 25% on Cu; and the lowest mode of the waves that double the cell, at q = (1/2, 1/2, 0), is 38 cm⁻¹, with 46% of its kinetic energy on Se, 20% on In, 20% on Cu and 14% on Mn. Under 40 cm⁻¹ the fit can be off by tens of cm⁻¹, and can hide a weak instability. A mode can be low because its atoms are heavy, so these shares needn't show which atom is held most loosely.", "A separate calculation of its harmonic spectrum, by frozen waves, found no imaginary mode at its own wavevectors."]}, "run_times": {"this_property": ["Drawing of randomly displaced supercells: 1 s on 4 vCPUs (AMD EPYC).", "r²SCAN+rVV10 single point, 144 runs (spin-polarised): from 12 s (24 atoms, 12 k-points) to 61 s (40 atoms, 16 k-points) on 16 vCPUs, summing to 60 min.", "PBEsol+U single point, 3 runs (8 atoms, spin-polarised): from 13 s (75 k-points) to 22 s (256 k-points) on 4 vCPUs (AMD EPYC), summing to 55 s.", "PBEsol+U relaxation (8 atoms, 5×5×5 k-mesh, spin-polarised, 5 steps): 29 s on 4 vCPUs (AMD EPYC).", "PBEsol+U single point with band energies (8 atoms, 200 k-points, bands at 97 k-points, spin-polarised): 21 s on 16 vCPUs (AMD EPYC).", "PBEsol+U single point with band energies (8 atoms, 200 k-points, bands at 3 k-points, spin-polarised): 19 s on 4 vCPUs (AMD EPYC).", "PBEsol+U DFPT permittivity and Born charges with their ground state (8 atoms, 200 k-points, 800-point k-mesh for the field's response in a reduced basis, spin-polarised): 6.2 min on 16 vCPUs (AMD EPYC).", "PBEsol+U DFPT permittivity and Born charges with their ground state (8 atoms, 800 k-points, further k-points of its own for the field's response, spin-polarised): 2.4 min on 16 vCPUs (AMD EPYC).", "phono3py and FourPhonon, phonon Boltzmann transport with three-phonon scattering and randomly sampled four-phonon processes, after a fit of force constants to given forces (8 atoms, 1,210 three-phonon q-points): 3.0 min on 16 vCPUs (AMD EPYC).", "Together these used 19 vCPU-hours."]}}